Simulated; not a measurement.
{"formula": "AgBSe2", "space_group": "Cm", "property": "spin–orbit splittings at the band edges", "method": {"name": "r²SCAN with spin–orbit coupling", "program": "dft", "known_error": "In our tests on 11 semiconductors with no atom heavier than tellurium, r²SCAN's split-off energies were typically 5% under the measured ones (in Carrier and Wei, arXiv:cond-mat/0403409), while its gaps are usually too narrow, and its spin splittings have had only one test against measurement (Sakano et al., arXiv:1205.3005)."}, "notes": ["The bands, and so the gap, were made self-consistent with spin–orbit coupling, with no atom moved.", "The remaining notes are on the crystal's structure and ground state.", "r²SCAN+rVV10 puts Cu's and Ag's filled d levels too high, so such a compound's gap is typically 0.6 to 1.1 eV too narrow, and can close."], "caution": "The crystal's structure or ground state is in some doubt; see the notes after the results.", "structure": {"cell": {"a": 8.932, "b": 10.663, "c": 4.495, "beta": 119.1}, "sites": [["Ag", "4b", 0, 0.2708, 0], ["B", "4b", 0.1223, 0.112, 0.7381], ["Se", "2a", 0.2894, 0, 0.1037], ["Se", "2a", 0.9365, 0, 0.4234], ["Se", "4b", 0.1708, 0.2839, 0.6652]], "relaxed_in": "r²SCAN+rVV10", "starting_structure": "a calculated one from the Alexandria database"}, "values": {"r²SCAN_gap_without_the_coupling_eV": 1.26, "r²SCAN_gap_with_the_coupling_eV": 1.26, "valence_top_at": "Γ", "conduction_bottom_at": "Γ", "valence_spin_splitting_meV": 0, "valence_spin_splitting_coefficient_α_eV_Å": 0.16, "conduction_spin_splitting_meV": 0, "conduction_spin_splitting_coefficient_α_eV_Å": 0.3}, "ground_state": {"method": "r²SCAN+rVV10", "program": "dft", "energy_above_hull_meV_per_atom": 122, "magnetic_order": "none"}, "notes_on_the_results": {"notes": ["Without the coupling, neither edge is a threefold level that lies clear of the other bands, so no split-off energy is given.", "Spins at the valence edge: the band's two branches lie within 1 meV of each other. Near Γ they part by 2αk, with a linear coefficient α of 0.16 eV Å roughly along [2 0 3] and next to nothing across it. The spins keep mostly to one axis, along [0 1 0]. Their component along it makes up 96% of their squared length, with each direction of k weighted by its splitting squared. Rashba's pattern makes up 61% of the spins' squared length, with the same weights.", "Spins at the conduction edge: the band's two branches lie within 1 meV of each other. Near Γ they part by 2αk, with a linear coefficient α of 0.30 eV Å along [1 0 2], 0.06 along [0 1 0], and next to nothing at right angles to both. The spins keep mostly to one axis, along [0 1 0]. Their component along it makes up 96% of their squared length, with each direction of k weighted by its splitting squared. Rashba's pattern makes up 69% of the spins' squared length, with the same weights.", "The remaining notes are on the crystal's structure and ground state.", "Another structure of this formula, one built by analogy with a form of CuBSe₂, in space group I-42d, lies 76 meV per atom below the crystal."]}, "run_times": {"this_property": ["r²SCAN single point, 2 runs (8 atoms): 8 s (45 k-points) and 20 s (216 k-points) on 4 vCPUs (AMD EPYC).", "r²SCAN single point with band energies, 2 runs (8 atoms, 45 k-points): 9 s (bands at 5 k-points) and 23 s (bands at 104 k-points) on 4 vCPUs (AMD EPYC).", "r²SCAN+SOC single point with band energies (8 atoms, 45 k-points, with a search for the band edges over many further k-points): 31 s on 16 vCPUs (AMD EPYC).", "Together these used 12 vCPU-minutes."]}}